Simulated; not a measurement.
{"material": "amorphous Zr₀.₆Si₀.₄O₁.₇₁N₀.₁₉ on GaN", "family": "amorphous insulators on GaN and silicon carbide", "design": {"channel": "GaN", "host": "Zr", "guest": "Si", "share": 0.4, "nitrogen": 0.1}, "what": "one cell of amorphous Zr₀.₆Si₀.₄O₁.₇₁N₀.₁₉", "formula": "Zr21N6O61Si14", "method": "Quenched from the melt with the learned potential PET-MAD, which also gave the vibrations, and relaxed with its cell in r²SCAN (our DFT code). The gap with vibrations is from one snapshot, so its difference from the gap at rest is noisy. A gap is at Γ. It passes over one filled level for every 20 anions, and up to as many empty ones that are spread over fewer than ten atoms. The optical permittivity is from r²SCAN in VASP.", "check_against_measurements": {"summary": "Barriers for holes were compared with 18 photoemission values from three groups, mostly of simple oxides on GaN. A change of insulator within one group's values was 0.63 eV off, against 1.03 eV for predicting no change, but among the metal oxides alone it was hardly better than predicting no change. Barriers for electrons failed the same check (1.6 eV off, no better than no change), and oxynitrides, the interface's own dipole and the other properties are unchecked.", "properties": {"barrier for holes": {"bar": "missed, with an error in a change of 0.63 eV, where 0.5 was allowed and predicting no change gives 1.03", "least_change_taken_as_resolved": "0.65 eV"}}, "failed": {"barrier for electrons": "an error in a change of 1.63 eV, against a bar of 0.50 and 1.60 for predicting no change"}}, "known_limit": "Against 12 measured cases on GaN and SiC, ten of this method's conduction edges were within about 0.8 eV, as often high as low. MgO's was about 3 eV too low, and that of an oxide of Al and Ti 1.5 eV too high. So a change in the barrier for electrons between insulators was no better than predicting none.", "caveats": ["By our own rule, a cell is partly crystallised if its cations' strongest Bragg peak is over half a perfect crystal's. Glassy ones have 0.15 to 0.4 of it, and some lie between.", "The hybrid's gaps of these glasses can miss those of real films by about 2 eV either way. Silica's is 9.9 eV against a measured 8.9 (Afanas'ev and Stesmans, 2000), and MgO's barriers on GaN are 2.3 eV for holes and 0.1 for electrons, against a measured 1.2 and 2.8 (Supardan and colleagues, 2019)."], "quench_ps": 13.8, "partly_crystallised": false, "density_g_cm3": 3.795, "optical_permittivity_zz": 3.486, "gap_ev": {"r2scan": 4.377, "hse06": 5.425, "dielectric_dependent_pbe0": 6.533, "dielectric_dependent_pbe0_with_vibrations": 6.16}, "cations": {"Si": {"anions_around": 4.0, "median_bond_angstrom": 1.636}, "Zr": {"anions_around": 6.048, "median_bond_angstrom": 2.122}}, "largest_force_left_ev_angstrom": 0.061, "structure_from_learned_potential": {"lattice_angstrom": [[11.42, 0.0, 0.0], [0.0, 11.42, 0.0], [0.0, 0.0, 11.42]], "sites_fractional": [["O", 0.1964, 0.6741, 0.2146], ["Si", 0.4861, 0.298, 0.3535], ["Zr", 0.6052, 0.7723, 0.4156], ["Si", 0.6021, 0.7518, 0.1138], ["O", 0.9015, 0.0179, 0.4459], ["O", 0.276, 0.6712, 0.6646], ["O", 0.1252, 0.7921, 0.0182], ["Si", 0.7933, 0.8845, 0.2181], ["Si", 0.7697, 0.1098, 0.8785], ["Zr", 0.2717, 0.5001, 0.2654], ["O", 0.0685, 0.7502, 0.5301], ["O", 0.5898, 0.2518, 0.2597], ["Zr", 0.9603, 0.3322, 0.8688], ["Zr", 0.3024, 0.7128, 0.0762], ["O", 0.0724, 0.8559, 0.2812], ["O", 0.7146, 0.5644, 0.7244], ["O", 0.6568, 0.6299, 0.0758], ["O", 0.1215, 0.4502, 0.3463], ["Zr", 0.9368, 0.3622, 0.5605], ["O", 0.2512, 0.6228, 0.9291], ["Zr", 0.8844, 0.716, 0.4893], ["Si", 0.7607, 0.993, 0.4464], ["O", 0.9577, 0.5497, 0.5575], ["O", 0.5358, 0.632, 0.8479], ["N", 0.7168, 0.9752, 0.3035], ["O", 0.386, 0.3827, 0.3083], ["O", 0.536, 0.8645, 0.769], ["Zr", 0.0053, 0.7304, 0.1846], ["O", 0.2682, 0.9115, 0.4595], ["Zr", 0.6286, 0.4856, 0.5712], ["N", 0.3075, 0.8992, 0.0833], ["O", 0.1731, 0.4015, 0.6196], ["Zr", 0.5572, 0.0724, 0.293], ["N", 0.7215, 0.8691, 0.5225], ["O", 0.9062, 0.501, 0.9216], ["O", 0.4675, 0.5494, 0.5756], ["O", 0.9674, 0.5344, 0.1696], ["Si", 0.9459, 0.1392, 0.3791], ["O", 0.117, 0.0344, 0.009], ["O", 0.5512, 0.749, 0.2451], ["N", 0.4573, 0.7715, 0.5236], ["O", 0.5616, 0.4119, 0.7427], ["Zr", 0.9008, 0.5974, 0.7511], ["O", 0.3746, 0.558, 0.1146], ["O", 0.6995, 0.623, 0.4721], ["O", 0.7655, 0.3658, 0.5324], ["Si", 0.997, 0.502, 0.3049], ["O", 0.4295, 0.9931, 0.61], ["O", 0.9759, 0.7667, 0.8461], ["Si", 0.5703, 0.7711, 0.8683], ["O", 0.9093, 0.9172, 0.1369], ["N", 0.505, 0.806, 0.0062], ["Zr", 0.3732, 0.0685, 0.7645], ["O", 0.8599, 0.0307, 0.9585], ["O", 0.225, 0.9007, 0.8481], ["O", 0.0222, 0.1154, 0.2628], ["O", 0.4429, 0.1718, 0.3957], ["O", 0.8339, 0.7719, 0.2969], ["O", 0.9015, 0.4253, 0.3727], ["Si", 0.1949, 0.9202, 0.9904], ["O", 0.7083, 0.851, 0.1061], ["O", 0.5082, 0.0161, 0.1401], ["O", 0.7374, 0.0192, 0.7727], ["O", 0.0402, 0.2526, 0.7219], ["O", 0.2697, 0.2031, 0.7322], ["Zr", 0.7999, 0.53, 0.0643], ["Zr", 0.152, 0.7295, 0.8251], ["Zr", 0.5642, 0.2797, 0.8767], ["Zr", 0.8534, 0.8413, 0.9527], ["O", 0.0009, 0.2223, 0.4769], ["O", 0.2058, 0.4077, 0.1229], ["Si", 0.4397, 0.9472, 0.0384], ["Zr", 0.1426, 0.571, 0.5707], ["O", 0.5228, 0.1526, 0.7505], ["Si", 0.402, 0.9081, 0.4977], ["O", 0.417, 0.0332, 0.9281], ["Si", 0.3732, 0.6528, 0.5549], ["O", 0.6582, 0.1545, 0.9546], ["O", 0.6659, 0.443, 0.9322], ["Si", 0.1716, 0.3061, 0.7276], ["O", 0.8235, 0.1955, 0.3281], ["O", 0.6722, 0.0869, 0.5092], ["Zr", 0.1737, 0.781, 0.3942], ["N", 0.2738, 0.6195, 0.4429], ["O", 0.9646, 0.25, 0.0266], ["O", 0.7139, 0.7754, 0.8791], ["O", 0.0817, 0.5945, 0.7426], ["O", 0.574, 0.3795, 0.4331], ["O", 0.42, 0.3295, 0.952], ["Zr", 0.7392, 0.3432, 0.3383], ["O", 0.1674, 0.3733, 0.8579], ["O", 0.8607, 0.7333, 0.6516], ["O", 0.4943, 0.9394, 0.3942], ["Zr", 0.2885, 0.4411, 0.9846], ["Zr", 0.9826, 0.0965, 0.0954], ["Si", 0.62, 0.5191, 0.8211], ["O", 0.752, 0.4246, 0.1888], ["O", 0.8237, 0.2288, 0.8275], ["O", 0.8825, 0.7029, 0.0554], ["O", 0.8997, 0.4212, 0.7223], ["O", 0.0043, 0.6402, 0.3512], ["Zr", 0.6241, 0.9784, 0.652]]}, "structure_after_r2scan": {"lattice_angstrom": [[11.46, 0.411, 0.548], [0.411, 11.571, -0.065], [0.548, -0.065, 11.156]], "sites_fractional": [["O", 0.1957, 0.6888, 0.2176], ["Si", 0.5057, 0.3101, 0.3467], ["Zr", 0.6178, 0.7764, 0.4122], ["Si", 0.6034, 0.7642, 0.1158], ["O", 0.8984, 0.0162, 0.4418], ["O", 0.268, 0.6777, 0.6592], ["O", 0.1254, 0.8015, 0.02], ["Si", 0.7817, 0.892, 0.211], ["Si", 0.7503, 0.0879, 0.8887], ["Zr", 0.2882, 0.5133, 0.2615], ["O", 0.0672, 0.7348, 0.5242], ["O", 0.615, 0.244, 0.2552], ["Zr", 0.8846, 0.3174, 0.8775], ["Zr", 0.3073, 0.7222, 0.0652], ["O", 0.0409, 0.847, 0.314], ["O", 0.7145, 0.5521, 0.7157], ["O", 0.668, 0.6394, 0.0853], ["O", 0.128, 0.4837, 0.3638], ["Zr", 0.9548, 0.3619, 0.5359], ["O", 0.2614, 0.635, 0.9217], ["Zr", 0.8756, 0.7272, 0.5005], ["Si", 0.7592, 0.9952, 0.4508], ["O", 0.9596, 0.5454, 0.556], ["O", 0.5438, 0.6136, 0.8685], ["N", 0.7136, 0.9922, 0.307], ["O", 0.4102, 0.3972, 0.2956], ["O", 0.5504, 0.8318, 0.7633], ["Zr", 0.0053, 0.7427, 0.1847], ["O", 0.2682, 0.9093, 0.4628], ["Zr", 0.6335, 0.4888, 0.5626], ["N", 0.292, 0.9048, 0.0884], ["O", 0.1349, 0.3866, 0.6209], ["Zr", 0.5468, 0.0758, 0.2928], ["N", 0.7295, 0.8665, 0.5192], ["O", 0.8859, 0.4972, 0.9155], ["O", 0.4653, 0.5464, 0.5708], ["O", 0.9941, 0.5454, 0.1582], ["Si", 0.9627, 0.1209, 0.3693], ["O", 0.1009, 0.044, 0.0061], ["O", 0.5468, 0.7685, 0.2522], ["N", 0.4578, 0.7665, 0.5167], ["O", 0.5649, 0.4075, 0.7309], ["Zr", 0.8948, 0.5721, 0.7419], ["O", 0.3854, 0.5708, 0.1084], ["O", 0.7061, 0.6315, 0.4769], ["O", 0.7785, 0.3713, 0.5084], ["Si", 0.0059, 0.5094, 0.2993], ["O", 0.4108, 0.9727, 0.6327], ["O", 0.9983, 0.8231, 0.8323], ["Si", 0.5829, 0.7498, 0.8717], ["O", 0.9085, 0.9191, 0.1418], ["N", 0.5047, 0.8064, 0.0105], ["Zr", 0.346, 0.0632, 0.7795], ["O", 0.8506, 0.0305, 0.9665], ["O", 0.2359, 0.9102, 0.8474], ["O", 0.0539, 0.0852, 0.2548], ["O", 0.4487, 0.1959, 0.4], ["O", 0.8038, 0.7716, 0.2811], ["O", 0.9321, 0.4038, 0.3465], ["Si", 0.1859, 0.9285, 0.9936], ["O", 0.7021, 0.8658, 0.0988], ["O", 0.4852, 0.011, 0.1522], ["O", 0.7302, 0.9761, 0.8033], ["O", 0.0479, 0.2729, 0.816], ["O", 0.2569, 0.202, 0.7304], ["Zr", 0.8264, 0.5584, 0.0794], ["Zr", 0.1561, 0.7365, 0.8142], ["Zr", 0.5678, 0.2603, 0.8566], ["Zr", 0.849, 0.8482, 0.9301], ["O", 0.0025, 0.2038, 0.4719], ["O", 0.2195, 0.4274, 0.1265], ["Si", 0.4264, 0.9487, 0.0462], ["Zr", 0.1413, 0.57, 0.5646], ["O", 0.5188, 0.1241, 0.7492], ["Si", 0.3978, 0.9034, 0.5068], ["O", 0.409, 0.0351, 0.9363], ["Si", 0.3751, 0.6537, 0.5456], ["O", 0.6332, 0.1408, 0.9671], ["O", 0.6784, 0.4046, 0.9105], ["Si", 0.1661, 0.319, 0.7478], ["O", 0.8583, 0.1831, 0.2909], ["O", 0.6764, 0.0845, 0.5395], ["Zr", 0.1786, 0.7879, 0.3907], ["N", 0.2829, 0.624, 0.4363], ["O", 0.9047, 0.2481, 0.0392], ["O", 0.7243, 0.7461, 0.8821], ["O", 0.0709, 0.6054, 0.7466], ["O", 0.59, 0.3858, 0.4215], ["O", 0.4319, 0.3304, 0.9484], ["Zr", 0.7611, 0.3357, 0.323], ["O", 0.2213, 0.408, 0.8353], ["O", 0.8585, 0.7254, 0.6713], ["O", 0.5001, 0.9525, 0.4147], ["Zr", 0.3038, 0.4556, 0.9744], ["Zr", 0.9577, 0.1001, 0.1093], ["Si", 0.6251, 0.4972, 0.8191], ["O", 0.7652, 0.4496, 0.2], ["O", 0.7836, 0.1979, 0.8065], ["O", 0.9003, 0.7161, 0.0415], ["O", 0.8909, 0.3944, 0.7066], ["O", 0.9642, 0.6408, 0.347], ["Zr", 0.6152, 0.9726, 0.6733]]}, "run_times": ["r²SCAN and HSE06 on the channel's crystal in our DFT code (4 atoms): 11 s on 16 vCPUs (Intel Xeon).", "melt, quench and vibrations of the glass with PET-MAD, 6 runs (102 atoms): 2,587 to 2,703 s each on 4 vCPUs (AMD EPYC).", "r²SCAN relaxation of the glass in our DFT code, 6 runs (102 atoms): 166 to 780 s each on 16 vCPUs (AMD EPYC, Intel Xeon).", "levels of the glass in our DFT code, once with HSE06 and twice with dielectric-dependent PBE0, 6 runs (102 atoms): 200 to 334 s each on 16 vCPUs (AMD EPYC, Intel Xeon).", "melt and quench of the insulator on the channel with PET-MAD, 10 runs (293 atoms): 1,430 to 2,795 s each on 16 vCPUs (AMD EPYC, Intel Xeon).", "r²SCAN relaxation of the stack in our DFT code, 10 runs (383 atoms): 269 to 546 s each on 16 vCPUs (AMD EPYC, Intel Xeon)."]}